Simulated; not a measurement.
{"formula": "CsI", "space_group": "Pm-3m", "property": "sound speeds, the Debye temperature, and rough estimates of the thermal conductivity", "method": {"name": "Christoffel's equation for sound, starting from the crystal as relaxed in LDA", "program": "dft", "run_in": "LDA", "by_quantity": ["Debye temperature, longitudinal speed of sound, transverse speed of sound: LDA, from the elastic constants"], "in_general": "The elastic constants, from strained cells in the ground state's own method, give the speeds and the Debye temperature. Cahill's model gives the conductivity of a glass, and Slack's formula a rough one for the crystal, with no scattering calculated and the anharmonicity guessed from Poisson's ratio. In our test on 51 measured crystals, with r²SCAN's elastic constants, Slack's was typically off by a factor of 2.6, either way. The ground state's own program gives the stresses. Our own scripts fit the elastic constants to them, and apply the published formulas."}, "structure": {"cell": {"a": 4.402}, "sites": [["Cs", "1a", 0, 0, 0], ["I", "1b", 0.5, 0.5, 0.5]], "relaxed_in": "LDA", "starting_structure": "a measured one from the Crystallography Open Database"}, "values": {"longitudinal_sound_speed_of_a_polycrystal_in_km/s": 2.45, "shear_sound_speed_of_a_polycrystal_in_km/s": 1.41, "Debye_mean_of_the_sound_speeds_in_km/s": 1.57, "highest_sound_speed_in_any_direction_in_km/s": 2.48, "lowest_sound_speed_in_any_direction_in_km/s": 1.37, "acoustic_impedance_of_a_polycrystal_in_MRayl": 12.4, "Debye_temperature_from_the_elastic_constants_in_K": 134, "least_lattice_thermal_conductivity_at_300_K_by_Cahill's_model_in_W/(m_K)": 0.24, "lattice_thermal_conductivity_at_300_K_by_Slack's_formula_in_W/(m_K)": 3.2}, "notes_on_the_results": {"notes": ["Sound, from the elastic constants by the DFT code's LDA: in a polycrystal 2.45 km/s lengthwise and 1.41 in shear, from a bulk modulus of 17.0 GPa, a shear modulus of 10.1 GPa and a density of 5.06 g/cm³. Its acoustic impedance is 12.4 MRayl.", "The three waves' speeds in km/s are 2.42, 1.44 and 1.44 along a. Over all directions they range from 1.37 to 2.48.", "Debye temperature: 134 K, from a mean speed of 1.57 km/s, which is over the single crystal's directions and weights the slowest waves most.", "Cahill's model gives 0.24 W/(m K) at 300 K for the conductivity that its lattice would have as a glass, which is roughly the least that it could have.", "Slack's formula gives 3.2 W/(m K) at 300 K, for 2 atoms in the primitive cell and a Grüneisen parameter of 1.51, which is only guessed from Poisson's ratio, 0.25. No scattering of phonons was calculated."]}, "run_times": {"this_calculation": ["LDA relaxation in a fixed cell for the elastic constants, 2 runs (2 atoms, 256 k-points, 1 step): 2 to 3 s each on 4 vCPUs (Intel Xeon)."]}}